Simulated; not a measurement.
{"formula": "CdGeN2", "space_group": "I-42d", "property": "spin–orbit splittings at the band edges", "method": {"name": "r²SCAN with spin–orbit coupling", "program": "dft", "known_error": "In our tests on 11 semiconductors with no atom heavier than tellurium, r²SCAN's split-off energies were typically 5% under the measured ones (in Carrier and Wei, arXiv:cond-mat/0403409), while its gaps are usually too narrow, and its spin splittings have had only one test against measurement (Sakano et al., arXiv:1205.3005)."}, "notes": ["The bands, and so the gap, were made self-consistent with spin–orbit coupling, with no atom moved.", "The remaining notes are on the crystal's structure and ground state.", "The gap in r²SCAN is typically 20 to 30% too narrow, by our tests."], "structure": {"cell": {"a": 4.92, "c": 8.624}, "sites": [["Cd", "4a", 0, 0, 0], ["Ge", "4b", 0, 0, 0.5], ["N", "8d", 0.3186, 0.25, 0.125]], "relaxed_in": "r²SCAN", "starting_structure": "a calculated one from the Materials Project"}, "values": {"r²SCAN_gap_without_the_coupling_eV": 1.23, "r²SCAN_gap_with_the_coupling_eV": 1.23, "valence_top_at": "Γ", "conduction_bottom_at": "Γ", "valence_spin_splitting_meV": 0, "valence_spin_splitting_coefficient_α_eV_Å": "under 0.05", "conduction_spin_splitting_meV": 0, "conduction_spin_splitting_coefficient_α_eV_Å": "under 0.05"}, "ground_state": {"method": "r²SCAN", "program": "dft", "energy_above_hull_meV_per_atom": 10, "magnetic_order": "none"}, "notes_on_the_results": {"notes": ["Without the coupling, the valence edge at Γ has three levels within 296 meV. With it, the second pair of levels there lies 294 meV lower than the first, and the third 300 meV lower. The closest fit to one threefold level has a split-off energy of 9.4 meV. That doesn't count as a value, since unrelated levels can fit so small an energy by chance.", "Without the coupling, the conduction edge isn't a threefold level that lies clear of the other bands, so it gets no split-off energy.", "Spins at the valence edge: the band's two branches lie within 1 meV of each other. Near Γ they have no splitting that is linear in k, or one with a coefficient under 0.05 eV Å.", "Spins at the conduction edge: the band's two branches lie within 1 meV of each other. Near Γ they have no splitting that is linear in k, or one with a coefficient under 0.05 eV Å.", "The remaining notes are on the crystal's structure and ground state.", "The crystal lies 10 meV per atom above another structure of this formula, one from the Materials Project in space group Pna2_1."]}, "run_times": {"this_property": ["r²SCAN+SOC single point with band energies (8 atoms, 5×5×5 k-mesh, with a search for the band edges over many further k-points): 9 s on 16 vCPUs (AMD EPYC)."]}}